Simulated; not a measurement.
{"formula": "TiVN2", "space_group": "P4/mmm", "property": "barrier to an atom's migration", "of": {"atom": "N", "mechanism": "vacancy", "path": "the easiest that leads in all three directions"}, "method": {"name": "r²SCAN in a supercell, on paths from nudged elastic bands in the learned potential PET-OMat", "program": "The DFT code, with UPET 0.3.1 and ASE 3.30 for the paths"}, "notes": ["The barrier is the least energy, above the lowest form of one isolated vacancy, at which the hops that were found join into one network in three directions. The energy to make the vacancy, its binding to other defects, and zero-point motion are left out.", "The supercell has 64 atoms and repeats every 8.4 Å, with the crystal's lattice held. The vacancy is neutral, since the crystal is a metal.", "The potential's own values and the size corrections come from structures that the learned potential PET-OMat relaxed and DFT didn't. The potential was trained on PBE.", "Each energy has its own size correction, for the strain between the defect and its periodic copies, which the potential finds in a cell of 320 atoms.", "PET-OMat takes no spins as input, and learned mostly from parallel ones.", "An element's sites are numbered in the order in which the structure lists them.", "Fixed settings of the search for hops, unless a run says otherwise: BFGS relaxes the defect's forms to 0.015 eV/Å or for 150 steps, whichever comes first. A band starts with 5 to 9 images between its ends, and has springs of 1 eV/Å² and the improved tangent. FIRE moves it to 0.3 eV/Å or for 25 steps, and then, with its top image climbing and looser limits for the others, to 0.04 eV/Å or for 80 steps. A band that passes a resting place is split there. A top image that hasn't settled is then moved on its own, by BFGS. A hop is given up if its ends relax to other places, if over 0.12 eV/Å is left on its top image, or if an atom jumps over 2.2 Å between images. In a larger cell BFGS relaxes each form and saddle to 0.01 eV/Å or for 110 steps, with a saddle kept from moving along its band. Any band still running 120 minutes into the search is stopped, and so is any relaxation at 180 minutes.", "Fixed settings of DFT's correction of a hop: it takes up to 10 quasi-Newton steps, which start from the potential's force constants and move no atom over 0.2 Å. They end once the next is predicted to change the energy by under 0.02 eV, or 0.06 after the last that is allowed, and that change is added. A saddle whose first forces reach 0.15 eV/Å (rms) is also tested by a step off it, if any step is left.", "The remaining notes are on the crystal's structure and ground state.", "r²SCAN can give a metal moments that are too large, or that the real one lacks, and can choose the wrong order."], "caution": "Some of these results are doubtful; see the notes after them.", "structure": {"cell": {"a": 2.975, "c": 4.195}, "sites": [["Ti", "1a", 0, 0, 0], ["V", "1d", 0.5, 0.5, 0.5], ["N", "1b", 0, 0, 0.5], ["N", "1c", 0.5, 0.5, 0]], "relaxed_in": "r²SCAN", "starting_structure": "an ordered model of a disordered alloy, made by putting other elements into a structure from the Materials Project or the Crystallography Open Database and relaxing it with the learned potential PET-OMat"}, "values": {"barrier_in_all_three_directions_eV": 3.42, "hops_calculated_in_DFT": [{"between": "N1 and N2", "length_Å": 2.97, "direction": "along ⟨111⟩", "saddle_above_the_lowest_form_eV": 3.42}], "neighbours_of_the_moving_atom": {"at_the_limiting_saddle": "2 V at 1.75 to 2.04 Å and 1 Ti at 1.85 Å", "nearest_other_atom_there": "Ti at 2.21 Å", "nearest_V_there_had_they_not_moved": "1.46 to 2.25 Å", "nearest_V_when_it_is_on_its_lattice_site": "2 at 2.10 Å"}, "size_correction_in_the_barrier_eV": -0.13, "by_the_learned_potential_alone": {"barrier_in_all_three_directions_eV": 2.6, "energies_along_the_limiting_hop_without_size_correction_eV": [0.0, 0.84, 2.53, 2.73, 2.24, 1.09, 0.55], "limiting_hop_bows_by_Å": 0.4}}, "ground_state": {"method": "r²SCAN", "program": "dft", "energy_above_hull_meV_per_atom": 25, "magnetic_order": "antiferromagnetic"}, "notes_on_the_results": {"notes": ["In PET-OMat the perfect supercell is slightly unstable: relaxed from small random shifts, its atoms end up to 0.12 Å from their sites, and its energy falls by 3.0 meV per atom, or 0.19 eV in all. The hops are those of the distorted supercell, with one of each kind standing for the rest.", "As the potential relaxes it, without DFT, the vacancy is lowest at N1. It is 0.58 eV higher at N2.", "The supercell's net moment is 0.3 μB with the vacancy at rest, and 1.2 at the saddle. Each was started from one pattern of spins, and other states of the spins or orbitals, which weren't searched, could shift the barrier.", "On the potential's vacancy and saddle, r²SCAN found forces of 0.47 eV/Å (rms). Relaxing them in r²SCAN moved atoms by up to 0.18 Å. That took 7 steps for the vacancy and 10 steps for the saddle.", "The easiest path, which crosses the crystal in the ab plane, takes 2.92 eV without a size correction, by a calculation that rests partly on structures which only the potential relaxed.", "In the supercell the potential has 1.71 eV for the saddle that limits its own easiest path, and on the same structures, with no atom moved, a second potential, MACE-MPA-0, has 1.71 eV.", "The search follows a limited number of forms and hops, and can miss a lower path. Of 7 candidate hops, 2 were followed to a saddle.", "The remaining notes are on the crystal's structure and ground state.", "In its magnetic order, a distortion strains the crystal by up to 0.3%, which is averaged out in the structure that is given."]}, "run_times": {"this_property": ["The learned potential PET-OMat, relaxations and nudged elastic bands for a vacancy's hops (63 atoms, at least 2 paths, minima and saddles relaxed again with 319 atoms): 2.3 min on 16 vCPUs (Intel Xeon).", "The learned potential PET-OMat, finite-difference Hessian to precondition DFT's steps, 2 runs (63 atoms): 27 to 32 s each on 4 vCPUs (Intel Xeon).", "r²SCAN single point, 19 runs (63 atoms, 5×5×5 k-mesh, spin-polarised): 2.2 to 6.8 min each on 16 vCPUs (AMD EPYC), summing to 90 min.", "Together these used 25 vCPU-hours."]}}